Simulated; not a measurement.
{"material": "amorphous SiO₂/largely crystalline HfO₂ with an oxide layer of 75% P and 25% Pr", "family": "dipole layers between amorphous silica and largely crystalline hafnia", "design": {"dopant": "P", "codopant": "Pr", "share": 25}, "added_cations_1e14_per_cm2": {"P": 5.44, "Pr": 1.81}, "method": "Learned potentials made this structure. NEP89 quenched the two films, and PET-MAD relaxed them, and then, with every mass set to 25 u, melted the middle of the stack at 5000 K, held it at 3200 K for 4.5 ps, cooled it to 1400 K in 9 ps and then to 100 K, and relaxed it. r²SCAN in our DFT code at 500 eV (PAW, Γ point, dipole correction) then relaxed it for up to 12 steps, towards 0.12 eV/Å. Atoms tagged 0 stayed where the potentials put them, and those tagged 2 moved as one body. The undoped stacks' and crystalline oxides' values were calculated beforehand in our DFT code, with the same PAW files. A threshold shift is the vacuum step of a blank, which is the same stack with a layer of HfO₂, less this stack's. The learned potential is poor for open 4f shells, so it melted La in place of Pr, and only the DFT relaxation tells the two apart. There Pr is trivalent, with its 4f electrons held in the core, so their levels are left out of the gap. In trials with P alone, no chain of bonds joined the silica to the hafnia in 3 of 16 cells. The shift of such a cell is that of two separate faces with the oxide between them, and not of a bonded gate stack.", "check_against_measurements": "This method missed its check: for six elements, differences between mean shifts were 0.32 V off, where 0.25 was allowed and predicting no change gives 0.44. That supports a large change's direction, and not its size. The other quantities are unchecked. No measured shift was compared for P. No measured shift was compared for Pr.", "limits": "There is no silicon channel, gate metal or fixed charge, and the layer was put at the interface by hand. The potentials have no explicit long-range electrostatics. PET-MAD's energies favour large dipoles more than r²SCAN's do, so it probably exaggerates differences between layers. The slab's free faces can set its gap. The melt's height is fixed by an assumed volume for each oxide, which the added thickness mostly repeats.", "note": "This is one small glass. Its step scatters from glass to glass by 0.6 to 1.2 V, depending on the layer, so only the mean of many is a prediction. A state's shares are as our DFT code divides it among the atoms, and another division would give other shares.", "caution": "Some of these results are doubtful; see the notes after them.", "zero_of_the_shifts": "The blank only adds HfO₂ to HfO₂, which should shift nothing, yet its vacuum step lies 0.26 ± 0.05 V from that of the stack with no layer, for an unknown cause. So the zero of these shifts is unsure by about that much, and those from the blank were mostly more negative than the measured ones.", "threshold_shift_of_all_cells_V": {"mean": -0.481, "standard_error": 0.098, "cells": 127, "mean_from_the_stack_with_no_layer": -0.208}, "r2SCAN": {"vacuum_step_hafnia_less_silica_eV": -0.878, "slab_gap_eV": 3.96, "highest_filled_state_shares": {"Si": 0.01, "O": 0.95, "Hf": 0.0, "Pr": 0.0, "P": 0.04}, "lowest_empty_state_shares": {"Si": 0.0, "O": 0.39, "Hf": 0.61, "Pr": 0.0, "P": 0.0}, "threshold_shift_V": -0.917, "largest_force_left_eV_per_angstrom": 0.091, "dopants": {"P": {"effective_coordination_number": 3.83, "oxygen_bond_angstrom": 1.534, "share_of_its_oxygens_on_Si": 0.27, "share_of_its_oxygens_on_Hf": 0.36}, "Pr": {"effective_coordination_number": 4.96, "oxygen_bond_angstrom": 2.36, "share_of_its_oxygens_on_Si": 0.18, "share_of_its_oxygens_on_Hf": 0.36}}, "Si_O_Si_bridges": 44, "oxygens_on_one_Si": 8, "O_O_bonds": 0}, "structure_from_the_learned_potentials": {"cell_angstrom": [10.5, 10.5, 30.0], "elements": "Si O O Si O O Si O O O O O O O O O O O Si Si O Si O O O O Si Si O O Si O O Si Si O Si O Si Si O O O O Si Si O O O O O O O Si Si O O O Si Si Si O O Si O O O Si O O O Si O O O O Hf O O O O Hf O O O O Hf O O O O O O Hf O Hf O O Hf O O O O Hf Hf Hf Hf Hf O Hf Hf Hf Hf O Hf Hf Hf O Hf O O O O Hf O Hf O O O O O O O O O O Hf O O Hf O Hf O O Pr O O O O O P O O O P O O Pr O P P O O O P O P O O O", "tags": "00100110100011011001000010011011101100100111100001101101110010010111010111121121111211222212122221221222112121112122112211122111221212221122211211111111111111111111111111", "positions_angstrom": [[9.808, 4.388, 6.036], [6.827, 3.411, 7.83], [0.931, 5.71, 18.904], [0.954, 9.727, 6.483], [6.502, 7.398, 5.487], [4.946, 6.866, 9.892], [2.906, 4.437, 9.164], [2.878, 5.903, 8.392], [8.623, 7.506, 9.83], [0.759, 0.532, 5.498], [5.803, 4.938, 6.039], [9.678, 7.114, 7.491], [5.114, 5.98, 12.322], [3.185, 2.007, 11.628], [9.866, 4.404, 7.651], [3.011, 8.377, 9.17], [10.457, 4.057, 17.478], [4.779, 7.23, 7.324], [6.358, 0.833, 6.471], [7.743, 1.141, 10.533], [8.28, 4.0, 5.642], [10.03, 7.358, 5.928], [0.396, 3.266, 5.543], [7.738, 0.859, 7.37], [5.961, 4.224, 10.524], [0.888, 8.255, 5.802], [6.811, 3.658, 6.233], [9.973, 7.067, 10.711], [2.195, 10.072, 11.078], [4.859, 0.7, 7.187], [10.466, 4.384, 9.129], [3.127, 7.689, 11.647], [4.86, 3.531, 13.0], [3.263, 0.778, 7.622], [5.862, 3.314, 9.172], [2.886, 4.468, 10.815], [3.914, 7.117, 8.668], [10.159, 9.804, 7.505], [2.306, 3.342, 11.872], [6.037, 6.415, 6.682], [4.265, 3.652, 8.649], [9.546, 3.766, 13.099], [6.468, 1.877, 9.826], [1.463, 3.757, 8.877], [4.651, 7.192, 11.444], [0.844, 1.93, 6.348], [7.196, 6.24, 7.841], [6.655, 10.052, 5.49], [10.175, 5.834, 5.361], [8.545, 1.893, 11.712], [0.113, 5.788, 9.908], [2.39, 1.992, 6.911], [0.655, 8.174, 10.47], [3.293, 0.687, 10.783], [7.415, 8.677, 5.884], [5.725, 8.369, 11.914], [9.447, 3.588, 10.133], [3.327, 0.973, 9.216], [9.21, 0.554, 8.017], [8.287, 7.394, 8.259], [9.707, 3.05, 11.665], [6.299, 2.237, 5.627], [8.869, 8.301, 5.24], [2.19, 8.532, 10.584], [10.222, 1.77, 7.548], [7.212, 4.539, 12.801], [7.151, 10.298, 11.329], [5.782, 4.528, 12.12], [7.6, 8.695, 7.527], [8.891, 0.514, 9.586], [2.43, 9.941, 7.151], [8.249, 4.212, 13.996], [6.411, 0.064, 21.074], [4.072, 5.248, 14.756], [6.278, 7.865, 21.079], [6.278, 8.969, 24.749], [4.676, 6.711, 20.535], [4.546, 10.24, 19.262], [2.78, 8.971, 24.75], [9.837, 5.664, 20.996], [9.735, 0.133, 21.152], [6.221, 4.0, 18.617], [6.204, 5.305, 21.069], [4.524, 6.566, 22.746], [1.314, 3.211, 19.964], [4.105, 2.689, 19.245], [4.523, 2.568, 24.322], [9.776, 6.53, 24.707], [1.026, 9.29, 22.937], [2.776, 3.716, 24.76], [7.991, 10.442, 18.878], [6.274, 1.275, 24.693], [2.27, 8.873, 17.363], [2.777, 10.406, 23.217], [1.019, 1.32, 22.737], [6.278, 10.406, 23.22], [4.522, 1.315, 22.737], [6.576, 0.679, 15.61], [9.778, 10.41, 23.223], [9.778, 8.973, 24.755], [7.995, 7.731, 19.22], [4.527, 9.288, 22.931], [8.027, 1.319, 22.741], [4.528, 7.822, 24.327], [2.494, 9.48, 19.334], [8.133, 1.339, 20.539], [1.024, 2.568, 24.327], [0.726, 1.414, 20.675], [6.271, 3.717, 24.75], [1.17, 6.845, 20.656], [7.869, 6.414, 20.606], [9.882, 3.982, 19.537], [8.029, 7.822, 24.328], [6.471, 2.435, 20.115], [6.275, 5.156, 23.226], [2.775, 5.157, 23.233], [9.79, 0.301, 17.809], [8.009, 4.75, 19.253], [1.027, 7.824, 24.332], [9.774, 1.277, 24.698], [2.807, 5.37, 20.987], [0.743, 8.498, 19.878], [1.228, 8.621, 15.037], [9.776, 5.16, 23.234], [8.03, 6.568, 22.745], [2.887, 4.198, 19.254], [1.05, 0.4, 18.963], [4.581, 5.276, 19.022], [8.027, 4.042, 22.94], [8.03, 9.291, 22.935], [9.484, 1.994, 18.985], [2.777, 6.529, 24.703], [6.172, 5.12, 17.027], [2.772, 1.275, 24.688], [1.026, 4.043, 22.945], [6.28, 6.526, 24.698], [6.503, 9.061, 19.47], [3.877, 2.72, 15.192], [4.522, 4.039, 22.935], [8.025, 2.57, 24.327], [9.774, 3.719, 24.759], [4.736, 1.244, 20.511], [9.57, 2.816, 21.18], [1.022, 6.571, 22.749], [9.719, 7.36, 14.576], [10.201, 8.857, 17.05], [8.58, 5.444, 14.908], [7.991, 9.268, 14.576], [2.69, 0.434, 20.998], [4.726, 0.048, 11.303], [1.089, 9.279, 16.391], [5.128, 7.742, 18.754], [0.904, 0.301, 16.38], [5.871, 10.262, 13.512], [0.942, 5.214, 17.334], [6.829, 2.516, 17.239], [3.014, 7.907, 20.588], [4.668, 6.568, 16.638], [0.808, 2.796, 11.612], [6.621, 9.742, 14.924], [3.842, 3.836, 14.248], [5.71, 8.797, 15.622], [2.433, 4.734, 17.309], [0.658, 6.233, 16.304], [7.504, 1.922, 16.036], [2.469, 3.896, 13.378], [5.87, 9.875, 12.029], [8.864, 1.325, 16.303], [7.605, 2.882, 14.825], [9.685, 6.945, 12.261]]}, "structure_after_r2SCAN": {"cell_angstrom": [10.5, 10.5, 30.0], "elements": "Si O O Si O O Si O O O O O O O O O O O Si Si O Si O O O O Si Si O O Si O O Si Si O Si O Si Si O O O O Si Si O O O O O O O Si Si O O O Si Si Si O O Si O O O Si O O O Si O O O O Hf O O O O Hf O O O O Hf O O O O O O Hf O Hf O O Hf O O O O Hf Hf Hf Hf Hf O Hf Hf Hf Hf O Hf Hf Hf O Hf O O O O Hf O Hf O O O O O O O O O O Hf O O Hf O Hf O O Pr O O O O O P O O O P O O Pr O P P O O O P O P O O O", "tags": "00100110100011011001000010011011101100100111100001101101110010010111010111121121111211222212122221221222112121112122112211122111221212221122211211111111111111111111111111", "positions_angstrom": [[9.808, 4.388, 6.036], [6.827, 3.411, 7.83], [1.2, 5.795, 18.306], [0.954, 9.727, 6.483], [6.502, 7.398, 5.487], [4.962, 6.881, 9.874], [2.91, 4.433, 9.164], [2.878, 5.903, 8.392], [8.624, 7.511, 9.818], [0.759, 0.532, 5.498], [5.803, 4.938, 6.039], [9.678, 7.114, 7.491], [5.014, 5.955, 12.279], [3.278, 1.979, 11.612], [9.866, 4.404, 7.651], [3.043, 8.402, 9.145], [10.492, 4.222, 16.919], [4.779, 7.23, 7.324], [6.358, 0.833, 6.471], [7.775, 1.172, 10.547], [8.28, 4.0, 5.642], [10.03, 7.358, 5.928], [0.396, 3.266, 5.543], [7.738, 0.859, 7.37], [6.02, 4.322, 10.43], [0.888, 8.255, 5.802], [6.811, 3.658, 6.233], [10.002, 7.082, 10.646], [2.155, 10.094, 11.045], [4.859, 0.7, 7.187], [10.494, 4.365, 9.114], [3.128, 7.725, 11.61], [5.082, 3.461, 12.862], [3.263, 0.778, 7.622], [5.869, 3.331, 9.163], [2.889, 4.442, 10.81], [3.914, 7.117, 8.668], [10.159, 9.804, 7.505], [2.384, 3.3, 11.892], [6.037, 6.415, 6.682], [4.265, 3.652, 8.649], [9.611, 3.906, 12.996], [6.491, 1.919, 9.858], [1.484, 3.744, 8.845], [4.642, 7.205, 11.418], [0.844, 1.93, 6.348], [7.196, 6.24, 7.841], [6.655, 10.052, 5.49], [10.175, 5.834, 5.361], [8.592, 1.898, 11.735], [0.111, 5.77, 9.882], [2.39, 1.992, 6.911], [0.675, 8.173, 10.329], [3.291, 0.668, 10.754], [7.415, 8.677, 5.884], [5.763, 8.342, 11.903], [9.532, 3.512, 10.112], [3.307, 1.0, 9.199], [9.21, 0.554, 8.017], [8.287, 7.394, 8.259], [9.782, 3.038, 11.663], [6.299, 2.237, 5.627], [8.869, 8.301, 5.24], [2.191, 8.557, 10.54], [10.222, 1.77, 7.548], [7.315, 4.822, 12.613], [7.162, 10.292, 11.264], [5.864, 4.601, 12.028], [7.6, 8.695, 7.527], [8.905, 0.536, 9.585], [2.43, 9.941, 7.151], [8.323, 4.464, 13.832], [6.634, 0.167, 20.45], [4.403, 5.083, 14.689], [6.498, 7.999, 20.433], [6.5, 9.091, 24.127], [4.822, 6.911, 19.947], [4.804, 10.518, 18.597], [3.002, 9.094, 24.129], [10.073, 5.847, 20.388], [9.974, 0.227, 20.534], [6.368, 4.214, 18.328], [6.36, 5.431, 20.327], [4.746, 6.688, 22.124], [1.57, 3.322, 19.409], [4.444, 2.986, 18.774], [4.745, 2.69, 23.7], [9.998, 6.652, 24.085], [1.248, 9.413, 22.315], [2.998, 3.839, 24.138], [8.237, 10.565, 18.264], [6.496, 1.398, 24.071], [2.553, 9.104, 16.69], [2.999, 10.528, 22.595], [1.241, 1.443, 22.116], [6.5, 10.529, 22.598], [4.744, 1.438, 22.115], [6.715, 0.892, 15.335], [10.0, 10.532, 22.601], [10.0, 9.096, 24.133], [8.088, 7.812, 18.487], [4.749, 9.411, 22.309], [8.249, 1.442, 22.119], [4.75, 7.944, 23.705], [2.807, 9.608, 18.691], [8.381, 1.452, 19.943], [1.246, 2.69, 23.705], [0.975, 1.515, 20.055], [6.493, 3.839, 24.128], [1.394, 6.998, 20.041], [8.081, 6.572, 19.954], [10.118, 4.117, 19.013], [8.251, 7.945, 23.706], [6.727, 2.59, 19.73], [6.497, 5.279, 22.604], [2.997, 5.28, 22.611], [10.064, 0.466, 17.222], [8.274, 4.845, 18.813], [1.249, 7.947, 23.71], [9.996, 1.4, 24.076], [3.011, 5.535, 20.382], [1.017, 8.591, 19.126], [1.447, 8.807, 14.404], [9.998, 5.282, 22.612], [8.252, 6.691, 22.123], [3.062, 4.355, 18.634], [1.346, 0.514, 18.34], [4.641, 5.57, 18.351], [8.249, 4.165, 22.318], [8.252, 9.413, 22.313], [9.802, 2.089, 18.446], [2.999, 6.652, 24.082], [6.601, 5.312, 16.758], [2.994, 1.397, 24.066], [1.248, 4.166, 22.323], [6.502, 6.649, 24.076], [6.681, 9.239, 18.836], [4.194, 2.533, 15.04], [4.744, 4.162, 22.313], [8.247, 2.693, 23.705], [9.996, 3.842, 24.138], [4.988, 1.42, 19.938], [9.81, 2.924, 20.614], [1.244, 6.693, 22.128], [9.804, 7.596, 14.409], [10.479, 9.021, 16.434], [8.632, 5.693, 14.741], [8.109, 9.511, 14.23], [2.939, 0.555, 20.38], [4.719, -0.066, 11.142], [1.357, 9.483, 15.746], [5.127, 8.044, 18.226], [1.107, 0.497, 15.736], [5.82, 10.326, 13.392], [1.09, 5.262, 16.746], [7.05, 2.648, 17.022], [3.2, 8.117, 20.108], [5.091, 6.725, 16.207], [0.881, 2.75, 11.669], [6.771, 9.952, 14.712], [4.11, 3.698, 14.163], [6.0, 8.981, 15.539], [2.491, 4.605, 16.683], [0.888, 6.332, 15.747], [7.644, 2.14, 15.75], [2.686, 3.817, 13.385], [5.87, 9.861, 11.934], [9.036, 1.562, 15.829], [7.594, 3.15, 14.589], [9.754, 7.004, 12.191]]}, "notes_on_the_results": {"known_limit": "Where our DFT code holds a lanthanide's 4f shell in the core, it uses pslibrary's PAW files with an added f projector. That projector was set by agreement with VASP, so a repeat in VASP isn't wholly independent. "}, "run_times": ["melt and quench of 2 cells with the learned potential PET-MAD, 64 runs (170 atoms): 2,153 to 7,219 s each on 4 vCPUs (AMD EPYC, Intel Xeon).", "r²SCAN relaxation in our DFT code, 128 runs (170 atoms): 154 to 1,458 s each on 16 vCPUs (AMD EPYC, Intel Xeon).", "HSE06 single point in our DFT code, 4 runs (170 atoms): 589 to 889 s each on 16 vCPUs (AMD EPYC, Intel Xeon)."]}